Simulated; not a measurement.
{"formula": "C18H20N8O2Pt", "space_group": "P-1", "property": "Bader charges", "method": {"name": "r²SCAN+rVV10, with Bader's analysis of the density", "program": "our DFT code", "known_error": "In our tests on over 100 crystals, our DFT code's and VASP's mean charges of an element differed by 0.01 e in the median, and by about 0.3 e at most, in perchlorates, where our DFT code's match a calculation with all the electrons."}, "notes": ["Sites are numbered by element in the order of the structure's list, and are given only where an element's atoms differ by 0.05 e or more.", "A Bader charge is not an oxidation state: in a salt it's usually smaller, and in an alloy it also counts how the atoms share the space.", "Our own script averages the atoms' charges, and gives any maximum of the density on a bond between two like atoms of a non-metal or metalloid to those atoms.", "The values leave out spin–orbit coupling.", "The remaining notes are on the crystal's structure and ground state.", "In a crystal of molecules, the gap in r²SCAN+rVV10 was typically 35 to 45% narrower than by G₀W₀ in our tests.", "With spin–orbit coupling a gap in r²SCAN+rVV10 is usually too narrow, so it needn't be nearer the real one than the gap without."], "structure": {"cell": {"a": 4.506, "b": 10.385, "c": 10.81, "alpha": 68.81, "beta": 79.78, "gamma": 88.81}, "sites": [["Pt", "1a", 0, 0, 0], ["C", "2i", 0.1127, 0.1784, 0.8508], ["C", "2i", 0.1679, 0.6442, 0.5406], ["C", "2i", 0.157, 0.8573, 0.5924], ["C", "2i", 0.231, 0.0534, 0.115], ["C", "2i", 0.2665, 0.7969, 0.485], ["C", "2i", 0.3048, 0.6442, 0.7497], ["C", "2i", 0.3235, 0.6144, 0.9859], ["C", "2i", 0.4064, 0.5693, 0.878], ["C", "2i", 0.4173, 0.5458, 0.1072], ["O", "2i", 0.4141, 0.1852, 0.5446], ["N", "2i", 0.1774, 0.2824, 0.7601], ["N", "2i", 0.2503, 0.5761, 0.673], ["N", "2i", 0.2696, 0.7779, 0.7148], ["N", "2i", 0.3682, 0.0819, 0.1836], ["H", "2i", 0.0762, 0.3665, 0.4523], ["H", "2i", 0.0893, 0.1458, 0.3861], ["H", "2i", 0.1687, 0.8506, 0.3953], ["H", "2i", 0.1817, 0.7018, 0.9759], ["H", "2i", 0.2416, 0.9639, 0.5611], ["H", "2i", 0.2417, 0.4699, 0.711], ["H", "2i", 0.2798, 0.5936, 0.4732], ["H", "2i", 0.373, 0.831, 0.7614], ["H", "2i", 0.3413, 0.209, 0.6237], ["H", "2i", 0.349, 0.5815, 0.1901]], "relaxed_in": "r²SCAN+rVV10", "starting_structure": "a measured one from the Crystallography Open Database"}, "values": {"mean_charges_e": {"Pt": 0.67, "C": 0.47, "O": -1.17, "N": -1.39, "H": 0.22}, "charges_of_unlike_sites_e": {"C1": 0.89, "C2": 0.34, "C3": 0.34, "C4": 0.87, "C5": 0.55, "C6": 1.26, "C7": 0.0, "C8": -0.01, "C9": -0.01, "N1": -1.48, "N2": -1.33, "N3": -1.32, "N4": -1.44, "H1": 0.06, "H2": 0.08, "H3": 0.07, "H4": 0.1, "H5": 0.09, "H6": 0.52, "H7": 0.04, "H8": 0.54, "H9": 0.6, "H10": 0.09}, "mean_basin_volumes_Å3": {"Pt": 21.8, "C": 9.3, "O": 15.3, "N": 17.6, "H": 5.0}}, "ground_state": {"method": "r²SCAN+rVV10", "program": "our DFT code", "energy_above_hull_meV_per_atom": 191, "magnetic_order": "none"}, "run_times": {"this_property": ["Our DFT code, r²SCAN+rVV10 single point with Bader charges (49 atoms, 84 k-points): 29 s on 16 vCPUs (AMD EPYC)."]}}